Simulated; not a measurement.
{"step": "Ti(N(CH3)2)2* → Ti(N(CH3)2)* + N(CH3)2*", "face": "C49-TiSi₂(021)", "about": "Part of a network of reactions for the thermal atomic layer deposition of TiSi2 on itself. The slab was cut from the crystal at rev-vdW-DF2's lattice (a = 3.537, b = 13.585, c = 3.572 Å), and is 8.6 Å thick, with its lowest 56% of atoms held and Si outermost. In rev-vdW-DF2 it had the lowest surface energy, by only 0.1%, of 34 endings of 9 low-index faces that aren't polar, each in its smallest cell, at chemical potentials midway between those of the film's equilibria with its two neighbouring solids. In rev-vdW-DF2's tests of this slab with Cl, CO and an adatom, a finer k-mesh than the energies' moved an energy of adsorption by up to 0.010 eV (0.7%), a wider cell (where the site was the same) by 0.01 eV (0.8%), and more held layers by 0.04 eV (3.3%), where the percentages are of those energies' mean size. By rev-vdW-DF2's static energies this ending would take up more Si even at the film's Si-poor limit, so a lone fragment here binds to a face that would probably be partly covered. The solid TiSi2 of a cycle's reactions is the usual form, against which this one's static energy is -0.015 eV an atom in rev-vdW-DF2. The film is taken to be this form of the crystal, though it may grow in another, or be amorphous.", "method": "Plane-wave PAW DFT in our DFT code. rev-vdW-DF2 made the structures and vibrations, from starts that learned potentials proposed, and r²SCAN+rVV10, optB88-vdW and RPBE are single points on those structures. optB88-vdW is close kin to rev-vdW-DF2, so their agreement shows little, and RPBE has no dispersion, so it binds large fragments too weakly. A star marks what is adsorbed. Each fragment is alone in its cell on a clean face, where a film that grows is crowded and rough. Energies are electronic, with no zero-point energy unless they say so. The slab is Ti30Si60, with its lowest 50 atoms held, in a cell of 1.36 nm² by 27.5 Å, with a dipole correction. Its k-mesh is 2×2 shifted for structures and 3×3 for energies, which are extrapolated from a Gaussian smearing of 0.2 eV. Each energy had a search for lower electronic states. rev-vdW-DF2's also tested for a magnet, and the other methods have spin only where it found one. Wavenumbers are with the slab held still, so by the reduced mass the stretch of a bond to one of its atoms is too low, by up to about half where that atom is much the lighter. Reactants and products are each at their lowest found, and apart, from runs that aren't among those timed here. Atoms count as bonded within 1.22 times the sum of their covalent radii plus 0.1 Å, and hollows of different stacking aren't told apart.", "search": "The learned potential PET-MAD began 18 scans and 40 guesses with the bonds half made, and refined the lowest, which it also tried at 24 other places. Another learned potential climbed from 32 copies of the lowest tops. DFT tried 2 of the lowest paths, and a lower one may exist. Moves between sites and conformers are taken to be faster than the step. One calculator jumped between all these structures, which is the likely cause of any warning on its trajectory's energy.", "known_errors": ["Against 15 barriers of small molecules on Ru, Rh, Ir and NiAl, derived from measurements (three are those of functionals that match molecular beams, one of them RPBE), the mean absolute error was 0.41 eV (46% of the mean size) in rev-vdW-DF2, 0.50 (55%) in r²SCAN+rVV10, 0.35 (39%) in optB88-vdW and 0.16 (18%) in RPBE. On average rev-vdW-DF2 put the 7 from the gas 0.56 eV (77%) too low, the 5 splittings on the surface 0.29 eV (31%) too low and the 3 recombinations 0.28 eV (22%) too high. In rev-vdW-DF2, 29 differences between them of over 0.2 eV (0.87 on average) were 58% off, and 86% had the right sign. So rev-vdW-DF2 missed our pass mark (0.2 eV and 25%, with differences under 50% off and 85% right in sign). RPBE met it. Trends between faces are barely tested. No measured case had a halogen, a precursor or a large ligand, or was on Mo or a silicide.", "In all 26 whole reactions that were checked against tabulated enthalpies (of metal halides, carbonyls and RuO₄), all four methods put the way from the gaseous precursor to the film too far uphill, by a mean 1.6 to 1.9 eV a molecule (47% to 57% of the mean size). Their spread doesn't show this error, and how it's shared among the steps is unknown.", "A random 162 steps were searched again on PET-MAD alone, about three times as hard and from another seed. In rev-vdW-DF2 its top was over 0.1 eV lower (about 14% of a typical barrier) in 24, and that much higher in 11. Only 10 of the lower ones were converged saddles that lead to the products, and those were at most 0.5 eV lower.", "As a test of the program alone, VASP made r²SCAN+rVV10 single points on the same structures for 1099 steps of smaller fragments without spin. Its barriers differed from our DFT code's by a mean 0.004 eV (0.6% of their mean size), and by at most 0.03."], "outcome": "The top is a saddle that was converged on DFT's forces, with a negative curvature along its mode. DFT relaxations from its two sides gave the structures before and after it. Those could stop at 0.05 eV/Å, so either may be a shelf and no true minimum.", "top_above_the_reactants_eV": {"rev-vdW-DF2": 0.35, "r²SCAN+rVV10": 0.38, "optB88-vdW": 0.34, "RPBE": 0.04, "range": "0.34 eV, 123% of their mean size (0.04 eV without RPBE)"}, "reaction_energy_eV": {"rev-vdW-DF2": -0.3, "r²SCAN+rVV10": -0.3, "optB88-vdW": -0.27, "RPBE": -0.38, "range": "0.11 eV, 35% of their mean size (0.03 eV without RPBE)", "signs": "agree"}, "rates": {"about": "By transition-state theory, at kT/h over the highest in free energy of the top and the two sides, with no tunnelling, diffusion or count of equivalent paths. Where two fragments meet, a constant is per site, and is to be multiplied by both coverages. The adsorbate's atoms vibrate harmonically on a rigid slab, with imaginary modes and those under 50 cm⁻¹ raised to that, which understates the entropy of what is loosely bound.", "°C": [200, 300, 400], "forward": {"rev-vdW-DF2_zero_point_change_to_the_top_eV": -0.03, "rev-vdW-DF2_prefactor_over_the_top_at_300_°C_per_s": "1.1e+13", "log10_rate_constant_per_s": {"rev-vdW-DF2": [9.6, 10.2, 10.7], "r²SCAN+rVV10": [9.3, 10.0, 10.5], "optB88-vdW": [9.7, 10.3, 10.7], "RPBE": [12.9, 12.9, 13.0], "range": [3.6, 2.9, 2.5], "range_without_RPBE": [0.4, 0.3, 0.2]}}, "backward": {"rev-vdW-DF2_zero_point_change_to_the_top_eV": -0.03, "rev-vdW-DF2_prefactor_over_the_top_at_300_°C_per_s": "7.7e+12", "log10_rate_constant_per_s": {"rev-vdW-DF2": [6.2, 7.4, 8.3], "r²SCAN+rVV10": [6.0, 7.2, 8.1], "optB88-vdW": [6.7, 7.8, 8.6], "RPBE": [8.7, 9.5, 10.0], "range": [2.7, 2.3, 1.9], "range_without_RPBE": [0.7, 0.6, 0.5]}}}, "in_rev-vdW-DF2": {"apart": {"Ti(N(CH3)2)2*": "Ti to 4 Si and 2 Ti; N to 1 Si", "Ti(N(CH3)2)*": "Ti to 4 Si and 2 Ti", "N(CH3)2*": "N to 1 Si and 1 Ti"}, "along_the_path": {"before": {"eV_against_the_top_on_the_structures_mesh": -0.18, "parting_Ti1–N6_Å": 2.23, "bonded": "Ti to 4 Si and 2 Ti; N to 1 Si"}, "top": {"eV_against_the_top_on_the_structures_mesh": 0.0, "parting_Ti1–N6_Å": 2.9, "bonded": "Ti to 4 Si and 2 Ti; N to 1 Si"}, "after": {"eV_against_the_top_on_the_structures_mesh": -0.14, "parting_Ti1–N6_Å": 3.62, "bonded": "Ti to 4 Si and 2 Ti; N to 1 Si"}}, "at_the_top": {"bonds_to_the_slab_Å": {"Ti1–Si(s)": [2.54, 2.55, 2.72, 2.78], "Ti1–Ti(s)": [2.96, 2.97], "N6–Si(s)": [1.78]}, "own_bonds_Å": {"C2–N6": 1.46, "N6–C7": 1.46, "Ti1–N15": 1.9, "C11–N15": 1.45, "N15–C16": 1.44}, "bader_charge_e": 0.23, "bader_charges_e": {"Ti1": 1.36, "C2": 0.33, "N6": -1.39, "C7": 0.33, "C11": 0.32, "N15": -1.11, "C16": 0.36}, "work_function_eV": {"clean": 4.95, "with_it": 4.13}, "d_band_centre_of_the_bonded_atoms_when_clean_eV": 1.01, "largest_move_of_a_slab_atom_Å": 0.37, "wavenumbers_cm-1": "53i 49 61 79 97 102 110 138 162 180 203 214 222 263 278 291 304 312 323 523 555 917 924 1028 1040 1048 1067 1098 1113 1131 1152 1217 1235 1380 1386 1396 1403 1409 1416 1426 1428 1431 1434 1447 1456 2850 2862 2878 2881 2896 2905 2913 2942 2948 2992 3005 3006", "structure_Å": "Ti1 0.00 0.00 0.85; C2 0.85 2.87 2.77; H3 -0.10 3.02 2.24; H4 1.31 3.86 2.96; H5 0.63 2.40 3.75; N6 1.74 2.01 2.00; C7 2.97 1.73 2.74; H8 3.58 2.65 2.87; H9 3.58 0.99 2.21; H10 2.73 1.33 3.74; C11 0.67 -0.96 3.34; H12 0.94 -0.36 4.23; H13 0.48 -2.00 3.67; H14 1.55 -0.99 2.67; N15 -0.48 -0.41 2.65; C16 -1.68 -0.34 3.45; H17 -1.99 -1.35 3.79; H18 -1.52 0.28 4.36; H19 -2.51 0.09 2.87; Si(s) -0.34 -0.40 -1.88; Ti(s) 2.22 -0.20 -1.10; Ti(s) -0.51 2.16 -1.10; Si(s) 0.52 -2.22 -0.29; Si(s) -2.26 0.20 -0.29; Si(s) 1.72 2.00 0.22"}}, "run_times": ["a search for a fragment's poses with the learned potential PET-MAD (109 atoms): 1,310 s on 16 vCPUs (Intel Xeon).", "a search for a step's saddles with the learned potential PET-MAD (109 atoms): 1,204 s on 16 vCPUs (AMD EPYC).", "rev-vdW-DF2 search for a saddle and its ends in our DFT code, with the learned potential PET-MAD choosing the steps, 2 runs (109 atoms): 1,383 to 1,430 s each on 16 vCPUs (AMD EPYC, Intel Xeon).", "rev-vdW-DF2 relaxation of a slab in our DFT code (90 atoms): 52 s on 16 vCPUs (Intel Xeon).", "rev-vdW-DF2 single point on a slab in our DFT code, with a search for lower electronic states, 3 runs (90 to 109 atoms): 22 to 533 s each on 16 vCPUs (AMD EPYC).", "r²SCAN+rVV10 single point on a slab in our DFT code, with a search for lower electronic states, 2 runs (90 to 109 atoms): 124 to 286 s each on 16 vCPUs (AMD EPYC, Intel Xeon).", "optB88-vdW single point on a slab in our DFT code, with a search for lower electronic states, 2 runs (90 to 109 atoms): 68 to 74 s each on 16 vCPUs (Intel Xeon).", "RPBE single point on a slab in our DFT code, with a search for lower electronic states, 2 runs (90 to 109 atoms): 38 to 68 s each on 16 vCPUs (AMD EPYC, Intel Xeon).", "searches for saddles and their ends with a learned potential, and not DFT (109 atoms): 40 s on one shared H100.", "rev-vdW-DF2 force constants of an adsorbate by finite differences in our DFT code, 4 runs (109 atoms): 408 to 1,467 s each on 16 vCPUs (AMD EPYC, Intel Xeon)."]}